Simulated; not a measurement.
{"formula": "Sr2LaFe2O7", "space_group": "I4/mmm", "property": "magnetic ground state among collinear orders", "method": {"name": "r²SCAN+U (U = 2.5 eV on Fe)", "program": "dft", "known_error": "On oxides and halides with a U in our tests, it told rightly whether a magnet has a net moment or is an antiferromagnet in 158 of 184, missed measured ordered moments by 0.3 μB on average, and gave an order to 10 of 11 that really have none. Its competing phases and elements may have used one too. Put on one zero, their energies agreed within 0.13 meV per atom in nine of ten, but about one magnetic run in fifty ended in another state."}, "notes": ["The moments are spins alone, and a site's is that within a sphere whose radius is about 0.4 of its atom's shortest bond.", "A label such as O2 counts that element's sites, in the structure's order.", "The polarisation is averaged over about 0.1 eV."], "caution": "Some of these results are doubtful; see the notes after them.", "structure": {"cell": {"a": 3.88, "c": 20.297}, "sites": [["Sr", "4e", 0, 0, 0.1838], ["La", "2a", 0, 0, 0], ["Fe", "4e", 0, 0, 0.401], ["O", "2b", 0, 0, 0.5], ["O", "4e", 0, 0, 0.3053], ["O", "8g", 0, 0.5, 0.0915]], "relaxed_in": "r²SCAN+U (U = 2.5 eV on Fe)", "starting_structure": "a calculated one, made by putting other elements into a structure from the Materials Project or the Crystallography Open Database and relaxing it with the learned potential PET-OMat"}, "values": {"magnetic_order": "ferromagnetic", "kind_of_order_is_decided_in_this_method": false, "net_moment_μB_per_formula_unit": 9.0, "magnetisation_T": 0.69, "site_moments_μB": {"Fe": 3.73, "O2": 0.14, "O3": 0.12}, "spin_polarisation_at_fermi_level_percent": 100, "whole_band_gap_of_the_insulating_spin_eV": 1.93, "list_of_orders": [{"order": "parallel spins", "energy_meV_per_magnetic_atom": 0}, {"order": "spins opposed in none of the Fe–Fe pairs at 3.88 Å, none at 4.01 Å and all at 6.71 Å", "energy_meV_per_magnetic_atom": 0.4}, {"order": "spins opposed in half of the Fe–Fe pairs at 3.88 Å, none at 4.01 Å and half at 6.71 Å", "energy_meV_per_magnetic_atom": 29}, {"order": "spins opposed in all of the Fe–Fe pairs at 3.88 Å, none at 4.01 Å and half at 6.71 Å", "energy_meV_per_magnetic_atom": 55}, {"order": "spins opposed in all of the Fe–Fe pairs at 3.88 Å, all at 4.01 Å and half at 6.71 Å", "energy_meV_per_magnetic_atom": 176}]}, "ground_state": {"method": "r²SCAN+U", "program": "dft", "energy_above_hull_meV_per_atom": 7}, "notes_on_the_results": {"notes": ["By their coarse meshes of k-points, the list's energies can be several meV off.", "The magnetic order is undecided, since the lowest states are too close to rank with confidence. One of them has opposed spins and no net moment, and the values are for another. The pairs that O bridges at over 140° are Fe–O–Fe at 3.88 Å (171°) and 4.02 Å (180°).", "This is the lowest state found from nine collinear starts. The list's distances and energies, per Fe, are from rougher runs with fewer k-points, on the structure relaxed from parallel spins. With the two compared states relaxed and with the full k-points, the best other state lies 0.3 meV per Fe higher. The list leaves out further states, from +77 up.", "The Fe ions lie on a symmetry axis and, by a rough count from the net moment, may have their d level partly filled, and no run started from a Jahn–Teller distortion that alternates from ion to ion. So r²SCAN+U could have missed a gap that needs such a distortion, or an order of the orbitals or charges.", "The electrons with a U may settle in several states, and this is the lowest that a search found in this cell.", "It is a half-metal, with its gap in the minority spin.", "The crystal comes out as a metal with its U, which suits insulators: a U favours moments, and an order of charges or orbitals that would open a gap can be missed."]}}